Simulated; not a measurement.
{"formula": "Ag2AtF·H2O", "space_group": "P2_1", "property": "refractive index and optical absorption", "method": {"name": "r²SCAN with spin–orbit coupling, by independent particles, with the shift that would give HSE06's gap without the coupling, and without excitons, local fields or phonons", "program": "dft", "known_error": "In our tests it missed 15 measured gaps of compounds of Tl, Pb or Bi by 0.4 eV on average, mostly too low, and eight refractive indices were 4% too high."}, "notes": ["Each transition is smeared by 0.1 eV, which limits how well an onset is placed.", "The remaining notes are on the crystal's structure and ground state.", "Nearly all the compounds of At from which the hull is built are copies of like elements' compounds, so a missing competing phase is likelier than usual.", "Spin–orbit coupling, left out unless a result names it, is strong in At. In our r²SCAN tests it raised four astatides' formation energies by 0.2 eV per At atom, lowered KAtF₄'s by as much, and narrowed the astatides' gaps by up to 0.9 eV.", "The ground state's two gaps alone don't show whether spin–orbit coupling has inverted the bands.", "r²SCAN+rVV10 puts Cu's and Ag's filled d levels too high, so such a compound's gap is typically 0.6 to 1.1 eV too narrow, and can close.", "With spin–orbit coupling a gap in r²SCAN+rVV10 is usually too narrow, unless the bands are inverted, so it needn't be nearer the real one than the gap without."], "caution": "Some of these results are doubtful; see the notes after them.", "values": {"refractive_index_at_long_wavelengths": 2.35, "electronic_permittivity": 5.53, "refractive_index_at_589_nm": 2.41, "refractive_index_at_589_nm_by_polarisation": {"perpendicular to the ab plane": 2.08, "along b": 2.44, "along a": 2.71}, "birefringence_at_long_wavelengths": 0.538, "birefringence_at_589_nm": 0.631, "abbe_number": null, "onset_of_direct_absorption_at_1_per_μm_eV": 1.14, "onset_above_band_gap_eV": 0.01, "onset_of_direct_absorption_at_10_per_μm_eV": 2.04, "direct_absorption_at_589_nm_per_μm": 12, "efficiency_of_an_ideal_solar_cell_0.5_μm_thick_by_direct_absorption_percent": 31.7}, "structure": {"cell": {"a": 4.716, "b": 7.906, "c": 6.086, "beta": 96.77}, "sites": [["Ag", "2a", -0.0144, 0, 0.2108], ["Ag", "2a", 0.0708, 0.1328, 0.7944], ["O", "2a", 0.2494, 0.4807, 0.4775], ["H", "2a", 0.2886, 0.3582, 0.4612], ["H", "2a", 0.434, 0.5436, 0.4974], ["At", "2a", 0.3529, 0.8044, -0.0304], ["F", "2a", 0.2969, 0.1575, 0.4748]], "relaxed_in": "r²SCAN+rVV10", "starting_structure": "a guess, made by putting other elements into another crystal's structure, with its cell estimated from like compounds, by learned potentials and a fit to DFT's volumes"}, "ground_state": {"method": "r²SCAN+rVV10", "program": "dft", "energy_above_hull_meV_per_atom": 0, "magnetic_order": "none"}, "notes_on_the_results": {"notes": ["Every transition is moved up by 0.54 eV, which without the coupling would make the least direct gap 1.49 eV, as in HSE06. The coupling narrows r²SCAN's least direct gap by 0.35 eV, to 0.60 eV, which the shift makes 1.14 eV. It narrows r²SCAN's band gap by 0.37 eV, and the same change turns the 1.49 eV in HSE06 into 1.13 eV.", "Some polarisation reaches 1 per μm at 1.14 eV, and at 1.74 eV all of them do, a spread of 0.60 eV. The first polarisation lies along b and the last perpendicular to the ab plane, 90° apart.", "Up to 8 eV, the mean ε₂, smoothed by 0.1 eV, has peaks of 2.3 at 2.1 eV, 4.5 at 3.9 eV and 4.3 at 6.6 eV.", "Light of 589 nm lies above the direct gap, so the index there is the real part of a complex one, which we haven't tested and which can change fast with the wavelength. The mean index doesn't rise from 656 nm to 486, where it is 2.50 and 2.37, so it has no Abbe number.", "Sunlight (AM1.5G) offers 43.5 mA/cm² above the band gap of 1.13 eV, of which a film 500 nm thick on a mirror, with no reflection at its front, absorbs 41.2. With only the radiative loss of a perfect absorber with that gap, a film's efficiency would be 31.7%.", "Without the coupling, by the same functional and shift, absorption would reach 1 per μm at 1.55 eV, which is 0.06 eV above its band gap of 1.49 eV; the spread between polarisations would be 0.63 eV; at 589 nm the absorption would be 4.1 per μm and the index 2.58; a film's efficiency would be 28.9%.", "The coupling could be strong enough here to have inverted the bands, which this crystal's symmetry wouldn't show. If it has, this isn't an ordinary insulator's spectrum.", "HSE06's own gap with the coupling is 1.00 eV, where this spectrum takes 1.13.", "The remaining notes are on the crystal's structure and ground state.", "The crystal's relaxation moved far from the starting structure.", "The crystal's strongest bonds, judged by their lengths, formed layers before its relaxation, and now form a three-dimensional network."]}, "run_times": {"this_property": ["r²SCAN single point, 2 runs (14 atoms): 10 s (40 k-points) and 31 s (168 k-points) on 4 vCPUs (AMD EPYC).", "r²SCAN single point with band energies (14 atoms, 120 k-points, bands at 196 k-points): 22 s on 16 vCPUs (AMD EPYC).", "r²SCAN single point with band energies (14 atoms, 120 k-points, bands at 5 k-points): 23 s on 4 vCPUs (AMD EPYC).", "HSE06 single point with band energies (14 atoms, 72 k-points, bands at 3 k-points): 29 s on 16 vCPUs (AMD EPYC).", "r²SCAN+SOC single point with band energies (14 atoms, 72 k-points, with a search for the band edges over many further k-points): 2.2 min on 16 vCPUs (AMD EPYC).", "r²SCAN+SOC ground state and band symmetries (14 atoms, 96 k-points): 64 s on 16 vCPUs (AMD EPYC).", "r²SCAN+SOC single point with independent-particle optics (14 atoms, 180 k-points, 1,440-point k-mesh for the optics, 94 empty bands): 23 min on 16 vCPUs (AMD EPYC).", "r²SCAN single point with independent-particle optics (14 atoms, 180 k-points, 1,440-point k-mesh for the optics, 47 empty bands): 2.4 min on 16 vCPUs (AMD EPYC).", "r²SCAN single point with independent-particle optics (14 atoms, 144 k-points, 47 empty bands, k·p interpolation between the k-points): 12 min on 4 vCPUs (AMD EPYC).", "Together these used 8.8 vCPU-hours."]}}